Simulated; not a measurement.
{"formula": "CaMgInSn", "space_group": "Pmmm", "property": "electric field gradients and quadrupole couplings", "method": {"name": "r²SCAN", "program": "dft", "known_error": "In our tests on 74 crystals, 83 quadrupole couplings of various elements lay typically 10% from the measured ones, and within 25% four times in five, though small ones can be far off."}, "notes": ["The gradients are for atoms at rest. Vzz is the tensor's principal value of largest size. A coupling is the size of eQVzz/h, for the isotope's tabulated quadrupole moment Q (Stone, IAEA, INDC(NDS)-0833, 2021).", "Spin–orbit coupling is left out, which can move the gradients at and beside In and Sn. In our tests it moved some heavy elements' by next to nothing, and Bi's in Bi₂Se₃ by over half."], "caution": "Some of these results are doubtful; see the notes after them.", "values": {"sites": {"Ca": {"Vzz_1e21_V_per_m2": 0.41, "asymmetry": 0.78, "isotope": "43Ca", "quadrupole_coupling_size_MHz": 0.401, "highest_NQR_line_MHz": 0.08}, "Mg": {"Vzz_1e21_V_per_m2": -0.21, "asymmetry": 0.3, "isotope": "25Mg", "quadrupole_coupling_size_MHz": 0.998, "highest_NQR_line_MHz": 0.294}, "In": {"Vzz_1e21_V_per_m2": -9.44, "asymmetry": 0.4, "Vzz_axis": "along a", "isotope": "115In", "quadrupole_coupling_size_MHz": 176, "highest_NQR_line_MHz": 29.0}, "Sn": {"Vzz_1e21_V_per_m2": 15.8, "asymmetry": 0.84}}}, "structure": {"cell": {"a": 4.497, "b": 4.673, "c": 4.766}, "sites": [["Ca", "1a", 0, 0, 0], ["Mg", "1g", 0, 0.5, 0.5], ["In", "1d", 0.5, 0, 0.5], ["Sn", "1f", 0.5, 0.5, 0]], "relaxed_in": "r²SCAN", "starting_structure": "a calculated one from the Alexandria database"}, "ground_state": {"method": "r²SCAN", "program": "dft", "energy_above_hull_meV_per_atom": 103, "magnetic_order": "none"}, "notes_on_the_results": {"notes": ["By Löwdin's projections, In's p orbital along the axis of Vzz holds 1.03 electrons, and the two across it 0.71 each on average. These counts move charge from anions to cations, so they compare only between sites with like neighbours, and to about 0.03 electron. In our tests such counts followed large changes of a gradient, but not always those of about 10%.", "At Ca, Mg and Sn, a coarser mesh of k-points may change the gradient by up to a quarter, or by 0.04 × 10²¹ V/m² where it is small.", "Where the asymmetry is near 1, Vzz's sign and axis say little."]}, "run_times": {"this_property": ["r²SCAN single point with electric field gradients, 2 runs (4 atoms): 11 s (3,744 k-points) and 20 s (9,792 k-points) on 16 vCPUs (AMD EPYC).", "r²SCAN single point (4 atoms, 1,960 k-points): 32 s on 4 vCPUs (AMD EPYC).", "Together these used 10 vCPU-minutes."]}}